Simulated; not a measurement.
{"formula": "In3Se4", "space_group": "P-43m", "property": "relaxed structure and formation energy", "method": {"name": "r²SCAN+rVV10", "program": "dft", "known_error": "On compounds with a large volume per atom in our tests, it missed measured formation enthalpies by 0.06 eV per atom and volumes by 1.7% on average. Its competing phases and elements may have used any of our builds. Put on one zero, their energies agreed within 0.13 meV per atom in nine of ten, but about one magnetic run in fifty ended in another state."}, "notes": ["A learned potential took the relaxation's first steps, and DFT finished it. No distortion of lower symmetry was looked for, except any that an order of spins or orbitals brings, so the crystal may be unstable against one.", "The hull is built from a list of measured and predicted phases of these elements, in the same method. Most of those were relaxed by a learned potential and then loosely by DFT, which in a few left the potential's cell as it was.", "The states at the Fermi level are averaged over about 0.1 eV.", "The formation energy is relative to fcc In and trigonal Se."], "caution": "Some of these results are doubtful; see the notes after them.", "structure": {"cell": {"a": 5.97}, "sites": [["In", "3c", 0, 0.5, 0.5], ["Se", "4e", 0.2317, 0.2317, 0.2317]], "relaxed_in": "r²SCAN+rVV10", "before_relaxation": {"source": "a calculated one from the Alexandria database", "space_group": "P-43m", "cell": {"a": 6.082}, "sites": [["In", "3c", 0, 0.5, 0.5], ["Se", "4e", 0.234, 0.234, 0.234]]}}, "values": {"formation_energy_eV_per_atom": -0.569, "energy_above_hull_meV_per_atom": 99, "cohesive_energy_eV_per_atom": 3.25, "band_gap_eV": 0.0, "states_at_fermi_level_per_eV_per_atom": 0.33, "unenhanced_sommerfeld_coefficient_mJ_per_K2_per_mol_of_atoms": 0.77, "density_g_per_cm3": 5.15, "volume_Å3_per_atom": 30.4, "magnetic_order": "none", "dimensions_of_bonding": 3, "is_polar": false, "nearest_neighbours_Å": {"In–Se": 2.65}, "neighbours": {"In": "4 Se at 2.65 Å [InSe₄ tetrahedron, angles 106 to 117°]", "Se": "3 In at 2.65 Å"}, "lowest_mixture_of_other_formulas": [{"formula": "In2Se3", "space_group": "I4_1/amd", "share_of_atoms": 0.714, "formation_energy_eV_per_atom": -0.674, "structure_is_by_analogy": true}, {"formula": "InSe", "space_group": "R3m", "share_of_atoms": 0.286, "formation_energy_eV_per_atom": -0.654, "structure_is_from": "the Materials Project"}], "energy_above_that_mixture_meV_per_atom": 99}, "measured": ["Measured on In3Se4 (phase not stated): optical gap 0.55 eV (approximate, self-doped n-type)."], "notes_on_the_results": {"notes": ["Through its 4 Se, In shares corners with 8 In (In–Se–In 105°).", "Another structure of this formula, one from Alexandria in space group R-3m, lies 88 meV per atom below the crystal. That structure has a formation energy of −0.657 eV per atom and 25.2 Å³ per atom, and is listed with 7 atoms in its primitive cell. On its own mesh of k-points, that structure's gap is zero in r²SCAN+rVV10.", "No moments survive from a start with parallel spins."]}, "run_times": {"relaxation_and_ground_state": ["The learned potential PET-MAD, first guess at the structure, which DFT may not use (7 atoms): 11 s on 4 vCPUs (AMD EPYC).", "r²SCAN+rVV10 single point, 4 runs (7 atoms): from 11 s (256 k-points, light settings) to 21 s (256 k-points, spin-polarised, light settings) on 4 vCPUs (AMD EPYC), summing to 64 s.", "r²SCAN+rVV10 relaxation (7 atoms, 256 k-points, 5 steps): 23 s on 4 vCPUs (AMD EPYC).", "r²SCAN+rVV10 single point with band energies (7 atoms, 256 k-points, bands at 72 k-points): 27 s on 4 vCPUs (AMD EPYC).", "Together these used 8.3 vCPU-minutes."]}}